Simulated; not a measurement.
{"formula": "RbKFe2Br8", "space_group": "P-1", "property": "effective masses", "method": {"name": "r²SCAN+U+rVV10 without spin–orbit coupling or phonons, as the bare bands' conductivity masses, averaged over each edge's carriers at 300 K", "program": "The DFT code and BoltzTraP2 26.3.1"}, "notes": ["A carrier's mass is the harmonic mean over directions.", "The distance to the next band is the least at one k-point, among the states within 0.1 eV of the edge.", "The moments are held in their order, which a real crystal may have lost at 300 K. Another order, even of nearly the same energy, can halve or double a heavy mass.", "Values are capped at 50 mₑ. A heavier mass is only rough, and the interpolation's noise can make it far too light.", "These masses can depend strongly on the U, and with the same U two codes differed by a quarter in one of our tests. Real carriers in such a crystal may hop as small polarons, which are left out.", "The remaining notes are on the crystal's structure and ground state.", "In our tests on five chlorides and bromides, the gap in r²SCAN with a U was up to 1.5 eV too narrow.", "r²SCAN+U+rVV10 can choose the wrong magnetic order, or give one to a crystal that really has none."], "caution": "Some of these results are doubtful; see the notes after them.", "values": {"electron_mass_mₑ": 14, "electron_masses_by_direction_mₑ": {"along a": 5.3, "along c": 49, "normal to the ac plane": "over 50"}, "electron_density_of_states_mass_mₑ": 10, "effective_density_of_conduction_states_at_300_K_per_cm3": 8.4e+20, "distance_to_the_next_conduction_band_of_its_spin_eV": 0.0, "hole_mass_mₑ": 4.6, "hole_masses_by_direction_mₑ": {"at 8° from [110]": 3.2, "at 7° from [1−10]": 4.7, "at 10° from c": 7.9}, "hole_density_of_states_mass_mₑ": 5.4, "effective_density_of_valence_states_at_300_K_per_cm3": 3.2e+20, "distance_to_the_next_valence_band_of_its_spin_eV": 0.0}, "structure": {"cell": {"a": 6.239, "b": 6.582, "c": 11.13, "alpha": 89.71, "beta": 88.99, "gamma": 70.86}, "sites": [["Rb", "1a", 0, 0, 0], ["K", "1b", 0, 0, 0.5], ["Fe", "2i", 0.4767, 0.4191, 0.2543], ["Br", "2i", 0.1334, 0.6256, 0.7456], ["Br", "2i", 0.2662, 0.7895, 0.2553], ["Br", "2i", 0.4026, 0.2606, 0.4329], ["Br", "2i", 0.4101, 0.2627, 0.075]], "relaxed_in": "r²SCAN+U+rVV10 (U = 2.5 eV on Fe)", "starting_structure": "a calculated one from the Alexandria database"}, "ground_state": {"method": "r²SCAN+U+rVV10", "program": "dft", "energy_above_hull_meV_per_atom": 31, "magnetic_order": "antiferromagnetic"}, "notes_on_the_results": {"notes": ["Electrons: 5.32 mₑ along a, 48.9 along c and over 330 normal to the ac plane, with a harmonic mean of 14.2. Their density-of-states mass, with all bands and valleys, is 10.4 mₑ. At the edge's own wavevector, the next band of its spin lies 0.04 eV higher. Among the states within 0.1 eV of the edge, that vertical distance falls to zero.", "HSE06 puts a band edge in another valley, so the masses may differ from these.", "The magnetic cell is twice as large as the crystal's primitive cell. That folds the bands, so the next band can be the same one, brought from another wavevector.", "The remaining notes are on the crystal's structure and ground state.", "The crystal's relaxation began in space group C2/m with 12 atoms in the primitive cell, and didn't keep that symmetry."], "on_the_method": {"known_error": "We have no test on magnets or on bands as narrow as its electrons' and holes', whose masses depend strongly on the functional and the U, and whose real carriers often hop as small polarons."}}, "run_times": {"this_property": ["r²SCAN+U+rVV10 single point with band energies, 5 runs (24 atoms, 64 k-points, spin-polarised): from 78 s (bands at 37 k-points) to 4.6 min (bands at 320 k-points) on 16 vCPUs (Intel Xeon), summing to 18 min.", "BoltzTraP2, band interpolation and Boltzmann transport (24 atoms, 44 bands, 558 irreducible k-points): 10 s on 4 vCPUs (Intel Xeon).", "Together these used 4.7 vCPU-hours."]}}